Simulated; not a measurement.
{"formula": "Hf3V2Al6", "space_group": "Pmmn", "property": "electric field gradients and quadrupole couplings", "method": {"name": "r²SCAN", "program": "dft", "known_error": "In our tests on 74 crystals, none a known magnet or with a U, 83 quadrupole couplings lay typically 10% from the measured ones, but small ones can be far off, and in four salts with nearly degenerate d orbitals Fe's Mössbauer splittings were mostly 1.6 to 3 times too large."}, "notes": ["The gradients are for atoms at rest. Vzz is the tensor's principal value of largest size. A coupling is the size of eQVzz/h, for the isotope's tabulated quadrupole moment Q (Stone, IAEA, INDC(NDS)-0833, 2021). A site's number counts its element's sites in the structure's order.", "Spin–orbit coupling is left out, which can move the gradients at and beside Hf. In our tests it moved some heavy elements' by next to nothing, and Bi's in Bi₂Se₃ by over half.", "The gradients are those of the magnetic state, whose order, uneven filling of the orbitals or slight distortion can give a site a gradient or an asymmetry that the structure's symmetry forbids. Where it makes a site's atoms differ, the largest is given. An NQR line leaves out the hyperfine field of that order, which would split it.", "The remaining notes are on the crystal's structure and ground state.", "r²SCAN can give a metal moments that are too large, or that the real one lacks, and can choose the wrong order."], "caution": "Some of these results are doubtful; see the notes after them.", "structure": {"origin_choice": 2, "cell": {"a": 5.421, "b": 8.936, "c": 7.812}, "sites": [["Hf", "2a", 0.25, 0.25, 0.2156], ["Hf", "4e", 0.25, 0.5329, 0.6546], ["V", "4c", 0, 0, 0], ["Al", "2a", 0.25, 0.25, 0.8583], ["Al", "2b", 0.25, 0.75, 0.9474], ["Al", "4e", 0.25, 0.5635, 0.2721], ["Al", "4f", 0.0104, 0.25, 0.5399]], "relaxed_in": "r²SCAN", "starting_structure": "a guess, made by putting other elements into another crystal's structure, and relaxing or resizing it with learned potentials"}, "values": {"sites": {"Hf1": {"Vzz_1e21_V_per_m2": 11.1, "asymmetry": 0.25, "isotope": "177Hf", "quadrupole_coupling_size_MHz": 905, "highest_NQR_line_MHz": 193}, "Hf2": {"Vzz_1e21_V_per_m2": 11.2, "asymmetry": 0.33, "isotope": "177Hf", "quadrupole_coupling_size_MHz": 913, "highest_NQR_line_MHz": 193}, "V": {"Vzz_1e21_V_per_m2": 5.19, "asymmetry": 0.72, "isotope": "51V", "quadrupole_coupling_size_MHz": 6.52, "highest_NQR_line_MHz": 1.32}, "Al1": {"Vzz_1e21_V_per_m2": 3.5, "asymmetry": 0.56, "Vzz_axis": "along a", "isotope": "27Al", "quadrupole_coupling_size_MHz": 12.4, "highest_NQR_line_MHz": 3.53}, "Al2": {"Vzz_1e21_V_per_m2": 3.58, "asymmetry": 1.0, "isotope": "27Al", "quadrupole_coupling_size_MHz": 12.7, "highest_NQR_line_MHz": 3.36}, "Al3": {"Vzz_1e21_V_per_m2": 3.35, "asymmetry": 0.4, "Vzz_axis": "at 83° to its shortest bond (to V)", "isotope": "27Al", "quadrupole_coupling_size_MHz": 11.9, "highest_NQR_line_MHz": 3.46}, "Al4": {"Vzz_1e21_V_per_m2": -1.01, "asymmetry": 0.63, "Vzz_axis": "along b", "isotope": "27Al", "quadrupole_coupling_size_MHz": 3.6, "highest_NQR_line_MHz": 1.01}}}, "ground_state": {"method": "r²SCAN", "program": "dft", "energy_above_hull_meV_per_atom": 69, "magnetic_order": "antiferromagnetic"}, "notes_on_the_results": {"notes": ["By Löwdin's projections, Al1's p orbital along the axis of Vzz holds 0.62 electrons, and the two across it 0.86 each on average; Al2's p orbital along the axis of Vzz holds 0.69 electrons, and the two across it 0.89 each on average; Al3's p orbital along the axis of Vzz holds 0.69 electrons, and the two across it 0.85 each on average. These counts move charge from anions to cations, so they compare only between sites with like neighbours, and to about 0.03 electron. In our tests such counts followed large changes of a gradient, but not always those of about 10%.", "At Hf1, Hf2 and V, a coarser mesh of k-points may change the gradient by up to a quarter, or by 0.04 × 10²¹ V/m² where it is small.", "Where the asymmetry is near 1, Vzz's sign and axis say little."]}, "run_times": {"this_property": ["r²SCAN single point with electric field gradients, 2 runs (22 atoms, spin-polarised): 3.4 min (240 k-points) and 4.9 min (480 k-points) on 16 vCPUs (Intel Xeon).", "r²SCAN single point (22 atoms, 240 k-points, spin-polarised): 3.0 min on 16 vCPUs (Intel Xeon).", "Together these used 3.0 vCPU-hours."]}}